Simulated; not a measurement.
{"formula": "ScMgAuSn", "space_group": "Pmmm", "property": "band gap", "method": {"name": "HSE06, without phonons or spin–orbit coupling", "program": "dft", "known_error": "In our tests HSE06 closed several narrow gaps, of up to 0.3 eV, and an optical one of 0.75 eV. A zero can also be false where the real crystal has a lower symmetry."}, "values": {"band_gap_eV": 0.0, "band_gap_with_spin_orbit_eV": null}, "structure": {"cell": {"a": 4.054, "b": 4.357, "c": 4.552}, "sites": [["Sc", "1a", 0, 0, 0], ["Mg", "1g", 0, 0.5, 0.5], ["Au", "1d", 0.5, 0, 0.5], ["Sn", "1f", 0.5, 0.5, 0]], "relaxed_in": "r²SCAN", "starting_structure": "a calculated one from the Alexandria database"}, "ground_state": {"method": "r²SCAN", "program": "dft", "energy_above_hull_meV_per_atom": 100, "band_gap_eV": 0.0, "band_gap_with_spin_orbit_eV": 0.0, "magnetic_order": "none"}, "notes_on_the_results": {"notes": ["HSE06 with spin–orbit coupling wasn't run, since so plain a metal would have no gap with it either."]}, "run_times": {"this_property": ["HSE06 single point with band energies (4 atoms, 216 k-points, bands at 8 k-points): 13 s on 16 vCPUs (AMD EPYC)."]}}